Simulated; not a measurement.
{"series": "Ions by the loss of X from SbO2X, in the gas", "what_changes": "the ligand X", "about": "These values are gathered from the members' own records, and the series may have further members that aren't given here. A pair of members is compared in the methods that have both. The methods disagree on it if two put it in opposite orders, each by more than any stated margin, and it's otherwise too close to tell if one is within that margin. Signs are counted likewise. A percentage is null where the mean size is within the margin. Agreement between methods doesn't show that they're right.", "quantities": [{"quantity": "the threshold at 0 K of dissociative attachment, with the electron on what is lost, in eV", "methods_and_checks": ["A threshold is the least energy that an electron has to bring for the parts at rest, with no barrier or resonance calculated, and a negative one means that the step gives out energy. Single points in PySCF, in a triple-zeta basis with diffuse functions (quadruple zeta for CCSD(T)), on ωB97X-D3(BJ) structures, with a shared spin–orbit shift and, unless the value is vertical, zero-point energy. A member may never have been made. Each ion has the lowest form that any start reached. Other isomers weren't searched for, and may lie lower. Thresholds of attachment aren't checked against measurements."], "members": [{"member": "e⁻ + SbO2F → SbO2 + F⁻ (X = F)", "ωB97M-V": 0.22, "PBE0-D3(BJ)": 0.29, "r²SCAN-D4": 0.38, "B2GP-PLYP-D3(BJ)": 0.4, "CCSD(T)": 0.57}, {"member": "e⁻ + SbO2Cl → SbO2 + Cl⁻ (X = Cl)", "ωB97M-V": -1.16, "PBE0-D3(BJ)": -1.03, "r²SCAN-D4": -1.02, "B2GP-PLYP-D3(BJ)": -0.91, "CCSD(T)": -0.84}, {"member": "e⁻ + SbO2Br → SbO2 + Br⁻ (X = Br)", "ωB97M-V": -1.4, "PBE0-D3(BJ)": -1.24, "r²SCAN-D4": -1.23, "B2GP-PLYP-D3(BJ)": -1.09, "CCSD(T)": -1.1}, {"member": "e⁻ + SbO2(OH) → SbO2 + OH⁻ (X = OH, hydroxo)", "ωB97M-V": 1.0, "PBE0-D3(BJ)": 1.09, "r²SCAN-D4": 1.1, "B2GP-PLYP-D3(BJ)": 1.16, "CCSD(T)": 1.25}], "agreement": {"margin": 0.05, "all methods": {"on_each_member's_sign": {"agree": 4, "disagree": 0}, "on_each_pair's_order": {"agree": 6, "disagree": 0}}, "PBE0-D3(BJ) against ωB97M-V": {"on_each_member's_sign": {"agree": 4, "disagree": 0}, "on_each_pair's_order": {"agree": 6, "disagree": 0}, "mean_difference": 0.112, "mean_absolute_difference_as_percent_of_the_mean_size": 11.9, "mean_absolute_difference_in_changes_between_members_as_percent_of_their_mean_size": 3.6}, "r²SCAN-D4 against ωB97M-V": {"on_each_member's_sign": {"agree": 4, "disagree": 0}, "on_each_pair's_order": {"agree": 6, "disagree": 0}, "mean_difference": 0.142, "mean_absolute_difference_as_percent_of_the_mean_size": 15.1, "mean_absolute_difference_in_changes_between_members_as_percent_of_their_mean_size": 2.7}, "B2GP-PLYP-D3(BJ) against ωB97M-V": {"on_each_member's_sign": {"agree": 4, "disagree": 0}, "on_each_pair's_order": {"agree": 6, "disagree": 0}, "mean_difference": 0.225, "mean_absolute_difference_as_percent_of_the_mean_size": 23.8, "mean_absolute_difference_in_changes_between_members_as_percent_of_their_mean_size": 6.1}, "CCSD(T) against ωB97M-V": {"on_each_member's_sign": {"agree": 4, "disagree": 0}, "on_each_pair's_order": {"agree": 6, "disagree": 0}, "mean_difference": 0.305, "mean_absolute_difference_as_percent_of_the_mean_size": 32.3, "mean_absolute_difference_in_changes_between_members_as_percent_of_their_mean_size": 3.7}}}, {"quantity": "the threshold at 0 K of dissociative ionisation, in eV", "methods_and_checks": ["A threshold is the least energy that an electron has to bring for the parts at rest, with no barrier or resonance calculated, and a negative one means that the step gives out energy. Single points in PySCF, in a triple-zeta basis with diffuse functions (quadruple zeta for CCSD(T)), on ωB97X-D3(BJ) structures, with a shared spin–orbit shift and, unless the value is vertical, zero-point energy. A member may never have been made. Each ion has the lowest form that any start reached. Other isomers weren't searched for, and may lie lower. The check that follows covers only the members that are marked as within it. On 16 measured thresholds of dissociative ionisation (of halomethanes, three hydrides and three carbonyls), ωB97M-V is off by a mean of 0.25 eV (2.1%), which passes the limit of 3% that was set beforehand, as do its trends."], "members": [{"member": "e⁻ + SbO2F → SbO2⁺ + F + 2 e⁻ (X = F)", "note": "ωB97M-V is 0.54 eV from CCSD(T) for this value, so the main value is unsure. The singlet of SbO2⁺ lies too close to its triplet to be sure of its spin.", "ωB97M-V": 13.6, "PBE0-D3(BJ)": 13.49, "r²SCAN-D4": 13.69, "B2GP-PLYP-D3(BJ)": 14.0, "CCSD(T)": 14.14}, {"member": "e⁻ + SbO2Cl → SbO2⁺ + Cl + 2 e⁻ (X = Cl)", "note": "ωB97M-V is 0.44 eV from CCSD(T) for this value, so the main value is unsure. The singlet of SbO2⁺ lies too close to its triplet to be sure of its spin.", "ωB97M-V": 12.46, "PBE0-D3(BJ)": 12.47, "r²SCAN-D4": 12.59, "B2GP-PLYP-D3(BJ)": 12.85, "CCSD(T)": 12.91}, {"member": "e⁻ + SbO2Br → SbO2⁺ + Br + 2 e⁻ (X = Br)", "note": "ωB97M-V is 0.51 eV from CCSD(T) for this value, so the main value is unsure. The singlet of SbO2⁺ lies too close to its triplet to be sure of its spin.", "ωB97M-V": 11.87, "PBE0-D3(BJ)": 12.0, "r²SCAN-D4": 12.13, "B2GP-PLYP-D3(BJ)": 12.39, "CCSD(T)": 12.39}, {"member": "e⁻ + SbO2(OH) → SbO2⁺ + OH + 2 e⁻ (X = OH, hydroxo)", "note": "ωB97M-V is 0.51 eV from CCSD(T) for this value, so the main value is unsure. The singlet of SbO2⁺ lies too close to its triplet to be sure of its spin.", "ωB97M-V": 12.74, "PBE0-D3(BJ)": 12.65, "r²SCAN-D4": 12.75, "B2GP-PLYP-D3(BJ)": 13.15, "CCSD(T)": 13.26}], "agreement": {"margin": 0.05, "all methods": {"on_each_member's_sign": {"agree": 4, "disagree": 0}, "on_each_pair's_order": {"agree": 6, "disagree": 0}}, "PBE0-D3(BJ) against ωB97M-V": {"on_each_member's_sign": {"agree": 4, "disagree": 0}, "on_each_pair's_order": {"agree": 6, "disagree": 0}, "mean_difference": -0.015, "mean_absolute_difference_as_percent_of_the_mean_size": 0.7, "mean_absolute_difference_in_changes_between_members_as_percent_of_their_mean_size": 15.0}, "r²SCAN-D4 against ωB97M-V": {"on_each_member's_sign": {"agree": 4, "disagree": 0}, "on_each_pair's_order": {"agree": 6, "disagree": 0}, "mean_difference": 0.123, "mean_absolute_difference_as_percent_of_the_mean_size": 1.0, "mean_absolute_difference_in_changes_between_members_as_percent_of_their_mean_size": 14.4}, "B2GP-PLYP-D3(BJ) against ωB97M-V": {"on_each_member's_sign": {"agree": 4, "disagree": 0}, "on_each_pair's_order": {"agree": 6, "disagree": 0}, "mean_difference": 0.43, "mean_absolute_difference_as_percent_of_the_mean_size": 3.4, "mean_absolute_difference_in_changes_between_members_as_percent_of_their_mean_size": 7.3}, "CCSD(T) against ωB97M-V": {"on_each_member's_sign": {"agree": 4, "disagree": 0}, "on_each_pair's_order": {"agree": 6, "disagree": 0}, "mean_difference": 0.508, "mean_absolute_difference_as_percent_of_the_mean_size": 4.0, "mean_absolute_difference_in_changes_between_members_as_percent_of_their_mean_size": 4.9}}}, {"quantity": "the threshold at 0 K of dissociative attachment, with the electron on what remains, in eV", "methods_and_checks": ["A threshold is the least energy that an electron has to bring for the parts at rest, with no barrier or resonance calculated, and a negative one means that the step gives out energy. Single points in PySCF, in a triple-zeta basis with diffuse functions (quadruple zeta for CCSD(T)), on ωB97X-D3(BJ) structures, with a shared spin–orbit shift and, unless the value is vertical, zero-point energy. A member may never have been made. Each ion has the lowest form that any start reached. Other isomers weren't searched for, and may lie lower. Thresholds of attachment aren't checked against measurements."], "members": [{"member": "e⁻ + SbO2F → SbO2⁻ + F (X = F)", "ωB97M-V": 0.09, "PBE0-D3(BJ)": 0.14, "r²SCAN-D4": 0.28, "B2GP-PLYP-D3(BJ)": 0.12, "CCSD(T)": 0.27}, {"member": "e⁻ + SbO2Cl → SbO2⁻ + Cl (X = Cl)", "ωB97M-V": -1.04, "PBE0-D3(BJ)": -0.87, "r²SCAN-D4": -0.82, "B2GP-PLYP-D3(BJ)": -1.04, "CCSD(T)": -0.96}, {"member": "e⁻ + SbO2Br → SbO2⁻ + Br (X = Br)", "ωB97M-V": -1.63, "PBE0-D3(BJ)": -1.34, "r²SCAN-D4": -1.28, "B2GP-PLYP-D3(BJ)": -1.49, "CCSD(T)": -1.48}, {"member": "e⁻ + SbO2(OH) → SbO2⁻ + OH (X = OH, hydroxo)", "ωB97M-V": -0.76, "PBE0-D3(BJ)": -0.7, "r²SCAN-D4": -0.66, "B2GP-PLYP-D3(BJ)": -0.73, "CCSD(T)": -0.61}], "agreement": {"margin": 0.05, "all methods": {"on_each_member's_sign": {"agree": 4, "disagree": 0}, "on_each_pair's_order": {"agree": 6, "disagree": 0}}, "PBE0-D3(BJ) against ωB97M-V": {"on_each_member's_sign": {"agree": 4, "disagree": 0}, "on_each_pair's_order": {"agree": 6, "disagree": 0}, "mean_difference": 0.142, "mean_absolute_difference_as_percent_of_the_mean_size": 16.2, "mean_absolute_difference_in_changes_between_members_as_percent_of_their_mean_size": 15.3}, "r²SCAN-D4 against ωB97M-V": {"on_each_member's_sign": {"agree": 4, "disagree": 0}, "on_each_pair's_order": {"agree": 6, "disagree": 0}, "mean_difference": 0.215, "mean_absolute_difference_as_percent_of_the_mean_size": 24.4, "mean_absolute_difference_in_changes_between_members_as_percent_of_their_mean_size": 14.3}, "B2GP-PLYP-D3(BJ) against ωB97M-V": {"on_each_member's_sign": {"agree": 4, "disagree": 0}, "on_each_pair's_order": {"agree": 6, "disagree": 0}, "mean_difference": 0.05, "mean_absolute_difference_as_percent_of_the_mean_size": 5.7, "mean_absolute_difference_in_changes_between_members_as_percent_of_their_mean_size": 7.7}, "CCSD(T) against ωB97M-V": {"on_each_member's_sign": {"agree": 4, "disagree": 0}, "on_each_pair's_order": {"agree": 6, "disagree": 0}, "mean_difference": 0.14, "mean_absolute_difference_as_percent_of_the_mean_size": 15.9, "mean_absolute_difference_in_changes_between_members_as_percent_of_their_mean_size": 5.5}}}]}